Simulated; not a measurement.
{"material": "amorphous SiO₂/largely crystalline HfO₂ with an oxide layer of 50% Dy and 50% Lu", "family": "dipole layers between amorphous silica and largely crystalline hafnia", "design": {"dopant": "Lu", "codopant": "Dy", "share": 50}, "added_cations_1e14_per_cm2": {"Dy": 3.63, "Lu": 3.63}, "method": "Learned potentials made this structure. NEP89 quenched the two films, and PET-MAD relaxed them, and then, with every mass set to 25 u, melted the middle of the stack at 5000 K, held it at 3200 K for 4.5 ps, cooled it to 1400 K in 9 ps and then to 100 K, and relaxed it. r²SCAN in our DFT code at 500 eV (PAW, Γ point, dipole correction) then relaxed it for up to 12 steps, towards 0.12 eV/Å. Atoms tagged 0 stayed where the potentials put them, and those tagged 2 moved as one body. The undoped stacks' and crystalline oxides' values were calculated beforehand in our DFT code, with the same PAW files. A threshold shift is the vacuum step of a blank, which is the same stack with a layer of HfO₂, less this stack's. The learned potential is poor for open 4f shells, so it melted Y in place of Dy, and only the DFT relaxation tells the two apart. There Dy is trivalent, with its 4f electrons held in the core, so their levels are left out of the gap.", "check_against_measurements": "This method missed its check: for six elements, differences between mean shifts were 0.32 V off, where 0.25 was allowed and predicting no change gives 0.44. That supports a large change's direction, and not its size. The other quantities are unchecked. Measured with Dy alone, in other stacks: about −0.25 V from a 1 nm cap, of which an unknown share reached the interface (Van Elshocht et al., Journal of Vacuum Science and Technology B 27, 209, 2009). No measured shift was compared for Lu.", "limits": "There is no silicon channel, gate metal or fixed charge, and the layer was put at the interface by hand. The potentials have no explicit long-range electrostatics. PET-MAD's energies favour large dipoles more than r²SCAN's do, so it probably exaggerates differences between layers. The slab's free faces can set its gap. The melt's height is fixed by an assumed volume for each oxide, which the added thickness mostly repeats.", "note": "This is one small glass. Its step scatters from glass to glass by 0.6 to 1.2 V, depending on the layer, so only the mean of many is a prediction. A state's shares are as our DFT code divides it among the atoms, and another division would give other shares.", "caution": "Some of these results are doubtful; see the notes after them.", "zero_of_the_shifts": "The blank only adds HfO₂ to HfO₂, which should shift nothing, yet its vacuum step lies 0.26 ± 0.05 V from that of the stack with no layer, for an unknown cause. So the zero of these shifts is unsure by about that much, and those from the blank were mostly more negative than the measured ones.", "threshold_shift_of_all_cells_V": {"mean": -0.386, "standard_error": 0.072, "cells": 128, "mean_from_the_stack_with_no_layer": -0.121}, "r2SCAN": {"vacuum_step_hafnia_less_silica_eV": -0.529, "slab_gap_eV": 3.709, "highest_filled_state_shares": {"O": 0.96, "Si": 0.0, "Hf": 0.04, "Lu": 0.0, "Dy": 0.0}, "lowest_empty_state_shares": {"O": 0.37, "Si": 0.0, "Hf": 0.61, "Lu": 0.01, "Dy": 0.01}, "threshold_shift_V": -0.886, "largest_force_left_eV_per_angstrom": 0.096, "dopants": {"Dy": {"effective_coordination_number": 5.48, "oxygen_bond_angstrom": 2.266, "share_of_its_oxygens_on_Si": 0.41, "share_of_its_oxygens_on_Hf": 0.59}, "Lu": {"effective_coordination_number": 5.33, "oxygen_bond_angstrom": 2.221, "share_of_its_oxygens_on_Si": 0.58, "share_of_its_oxygens_on_Hf": 0.37}}, "Si_O_Si_bridges": 40, "oxygens_on_one_Si": 16, "O_O_bonds": 0}, "structure_from_the_learned_potentials": {"cell_angstrom": [10.5, 10.5, 29.0], "elements": "O O O O O Si Si O Si Si Si O Si Si O O O Si O Si Si O O Si Si Si O O O O O Si O O O O O O O O Si O O O Si O O O O O O O O Si O O O Si Si O Si Si Si O Si O Si O O O O O Hf O O O Hf O Hf O O O O O O O Hf O O O Hf Hf O O O O Hf O O O O O O Hf Hf O Hf O Hf O O Hf O O Hf Hf O O Hf O Hf O Hf O Hf O Hf O O Hf O Hf O O Hf O O O O O O O Hf Hf Lu Lu Lu Dy O O O Lu O O Dy O Dy Dy O O O O O O", "tags": "10101100000011110010110100110001001100111010000101011100101101001011011021122222121211221221222121211111111222211122211221121112221212122121121111111111111111111111", "positions_angstrom": [[6.328, 9.811, 12.628], [6.463, 9.793, 5.172], [6.734, 4.982, 12.476], [7.145, 3.904, 5.553], [2.646, 7.55, 16.006], [9.36, 0.782, 8.95], [5.062, 9.721, 6.01], [4.737, 3.018, 6.096], [2.286, 0.317, 6.09], [1.471, 7.931, 7.359], [6.609, 5.971, 8.446], [3.157, 4.156, 7.826], [3.818, 6.059, 13.046], [0.436, 5.883, 10.836], [1.373, 8.249, 8.921], [4.413, 5.934, 11.486], [5.326, 6.929, 8.071], [5.747, 4.28, 6.288], [5.274, 9.348, 15.543], [3.699, 2.698, 7.286], [0.541, 8.803, 10.17], [3.629, 4.499, 13.517], [3.79, 0.089, 5.454], [2.952, 7.263, 17.562], [8.681, 3.822, 6.121], [6.807, 9.943, 8.44], [9.997, 10.0, 9.763], [6.496, 7.517, 11.809], [4.597, 8.189, 5.901], [6.177, 4.528, 7.839], [0.676, 4.201, 8.465], [3.858, 2.011, 10.048], [8.748, 3.639, 7.741], [8.982, 10.395, 5.233], [0.504, 5.547, 12.416], [6.747, 5.75, 10.012], [1.889, 9.407, 6.802], [8.011, 6.479, 7.725], [9.722, 2.212, 9.685], [7.731, 0.717, 8.906], [2.148, 4.302, 9.106], [4.516, 2.015, 8.505], [2.673, 7.183, 13.259], [9.978, 0.842, 7.45], [9.97, 1.032, 5.834], [5.452, 10.163, 7.55], [8.366, 7.775, 5.41], [2.589, 3.086, 10.066], [2.732, 6.909, 7.107], [9.836, 1.15, 15.093], [0.962, 0.732, 5.226], [4.259, 8.919, 11.229], [3.15, 0.55, 10.2], [0.444, 10.488, 15.38], [9.45, 2.54, 5.474], [2.49, 1.681, 6.964], [4.673, 2.313, 11.399], [7.912, 9.303, 5.751], [5.888, 8.999, 11.336], [6.46, 9.202, 9.825], [9.066, 6.73, 6.465], [6.022, 5.994, 11.435], [4.341, 6.862, 6.762], [4.889, 5.607, 5.856], [3.054, 10.0, 11.426], [9.337, 5.275, 5.783], [9.758, 3.707, 9.033], [3.191, 0.189, 12.901], [0.046, 7.358, 6.795], [1.846, 5.614, 10.056], [9.678, 4.809, 10.328], [7.828, 9.237, 7.385], [9.597, 9.406, 22.288], [1.466, 3.723, 18.79], [2.236, 5.91, 18.151], [0.21, 0.656, 22.008], [6.929, 7.655, 23.378], [5.777, 2.405, 23.818], [4.338, 2.404, 22.298], [2.969, 9.397, 23.76], [9.532, 5.744, 20.125], [0.525, 5.906, 23.824], [6.782, 3.863, 16.561], [5.778, 5.909, 23.818], [4.073, 2.518, 20.175], [9.139, 2.408, 20.13], [6.929, 4.156, 23.384], [2.968, 5.9, 23.772], [2.35, 8.487, 18.445], [0.211, 4.154, 22.011], [9.594, 2.406, 22.29], [5.346, 7.748, 19.742], [2.932, 0.654, 21.813], [5.458, 4.154, 22.002], [2.969, 2.396, 23.777], [8.459, 5.292, 17.932], [9.596, 5.906, 22.286], [1.639, 0.522, 19.17], [0.526, 2.403, 23.828], [0.237, 5.865, 16.092], [8.315, 0.074, 18.17], [5.071, 6.589, 13.948], [6.763, 6.288, 15.742], [6.825, 9.826, 16.87], [8.161, 4.07, 19.748], [7.224, 7.837, 17.839], [8.449, 7.58, 19.574], [5.459, 7.652, 21.992], [4.34, 5.902, 22.297], [2.935, 7.642, 21.812], [8.216, 2.409, 23.756], [3.302, 4.359, 19.455], [7.983, 9.024, 15.498], [4.188, 5.999, 20.225], [1.677, 7.651, 23.397], [1.676, 4.151, 23.404], [8.185, 4.156, 21.799], [10.046, 7.531, 18.159], [0.197, 5.196, 17.941], [8.185, 0.66, 21.798], [6.926, 0.656, 23.381], [4.895, 2.663, 15.119], [0.573, 9.3, 18.701], [8.216, 9.406, 23.748], [3.628, 0.701, 19.478], [1.944, 0.687, 15.41], [7.445, 0.741, 19.697], [2.933, 4.143, 21.82], [0.526, 9.403, 23.825], [4.342, 9.402, 22.29], [6.824, 2.705, 19.035], [1.678, 0.652, 23.399], [4.607, 7.187, 17.874], [0.213, 7.656, 22.003], [5.427, 2.402, 17.194], [5.778, 9.406, 23.811], [8.217, 5.909, 23.75], [9.665, 9.21, 20.159], [8.187, 7.653, 21.796], [6.905, 9.077, 20.024], [3.492, 1.792, 17.686], [5.456, 0.656, 21.996], [8.561, 2.52, 15.888], [6.361, 5.67, 17.59], [0.817, 6.929, 14.269], [3.821, 2.334, 13.327], [6.543, 8.233, 14.102], [1.307, 1.884, 17.468], [4.255, 9.388, 20.185], [0.233, 10.237, 17.005], [10.341, 7.406, 10.7], [5.995, 4.553, 14.562], [9.072, 6.727, 14.016], [4.74, 4.329, 17.99], [8.89, 4.979, 12.836], [10.011, 3.292, 17.095], [3.19, 9.286, 14.758], [8.798, 7.113, 16.206], [6.984, 1.29, 16.251], [1.578, 9.309, 11.301], [5.606, 0.514, 18.441], [6.778, 6.128, 19.685], [8.194, 3.628, 14.323], [0.64, 9.075, 14.608]]}, "structure_after_r2SCAN": {"cell_angstrom": [10.5, 10.5, 29.0], "elements": "O O O O O Si Si O Si Si Si O Si Si O O O Si O Si Si O O Si Si Si O O O O O Si O O O O O O O O Si O O O Si O O O O O O O O Si O O O Si Si O Si Si Si O Si O Si O O O O O Hf O O O Hf O Hf O O O O O O O Hf O O O Hf Hf O O O O Hf O O O O O O Hf Hf O Hf O Hf O O Hf O O Hf Hf O O Hf O Hf O Hf O Hf O Hf O O Hf O Hf O O Hf O O O O O O O Hf Hf Lu Lu Lu Dy O O O Lu O O Dy O Dy Dy O O O O O O", "tags": "10101100000011110010110100110001001100111010000101011100101101001011011021122222121211221221222121211111111222211122211221121112221212122121121111111111111111111111", "positions_angstrom": [[6.157, 9.694, 12.597], [6.463, 9.793, 5.172], [6.679, 4.861, 12.37], [7.145, 3.904, 5.553], [2.52, 7.228, 15.752], [9.344, 0.763, 8.943], [5.062, 9.721, 6.01], [4.737, 3.018, 6.096], [2.286, 0.317, 6.09], [1.471, 7.931, 7.359], [6.609, 5.971, 8.446], [3.157, 4.156, 7.826], [3.706, 5.892, 12.872], [0.398, 5.829, 10.816], [1.334, 8.215, 8.916], [4.361, 5.762, 11.327], [5.326, 6.929, 8.071], [5.747, 4.28, 6.288], [5.133, 9.085, 15.42], [3.699, 2.698, 7.286], [0.469, 8.75, 10.148], [3.468, 4.347, 13.354], [3.79, 0.089, 5.454], [2.819, 6.979, 17.324], [8.681, 3.822, 6.121], [6.807, 9.943, 8.44], [9.931, 9.946, 9.726], [6.374, 7.429, 11.722], [4.597, 8.189, 5.901], [6.177, 4.528, 7.839], [0.676, 4.201, 8.465], [3.816, 1.963, 10.023], [8.748, 3.639, 7.741], [8.982, 10.395, 5.233], [0.46, 5.381, 12.359], [6.789, 5.705, 9.987], [1.889, 9.407, 6.802], [8.011, 6.479, 7.725], [9.737, 2.186, 9.672], [7.714, 0.733, 8.888], [2.147, 4.292, 9.107], [4.516, 2.015, 8.505], [2.587, 7.05, 13.044], [9.978, 0.842, 7.45], [9.97, 1.032, 5.834], [5.452, 10.163, 7.55], [8.366, 7.775, 5.41], [2.554, 3.045, 10.041], [2.732, 6.909, 7.107], [9.69, 0.921, 14.839], [0.962, 0.732, 5.226], [4.179, 8.823, 11.022], [3.078, 0.511, 10.115], [0.317, 10.288, 15.151], [9.45, 2.54, 5.474], [2.49, 1.681, 6.964], [4.619, 2.212, 11.379], [7.912, 9.303, 5.751], [5.794, 8.921, 11.264], [6.478, 9.181, 9.809], [9.066, 6.73, 6.465], [5.964, 5.89, 11.361], [4.341, 6.862, 6.762], [4.889, 5.607, 5.856], [3.0, 9.912, 11.301], [9.337, 5.275, 5.783], [9.762, 3.68, 9.016], [3.172, 0.024, 12.793], [0.046, 7.358, 6.795], [1.826, 5.598, 10.055], [9.634, 4.779, 10.283], [7.828, 9.237, 7.385], [9.47, 9.085, 22.059], [1.339, 3.445, 18.581], [2.107, 5.642, 17.944], [0.083, 0.336, 21.779], [6.802, 7.335, 23.15], [5.65, 2.085, 23.589], [4.211, 2.083, 22.07], [2.842, 9.077, 23.532], [9.427, 5.432, 19.891], [0.398, 5.586, 23.595], [6.678, 3.583, 16.381], [5.651, 5.589, 23.589], [3.944, 2.204, 19.948], [8.994, 2.076, 19.913], [6.802, 3.836, 23.155], [2.841, 5.58, 23.543], [2.202, 8.254, 18.126], [0.084, 3.834, 21.782], [9.468, 2.086, 22.062], [5.219, 7.446, 19.533], [2.805, 0.334, 21.584], [5.331, 3.833, 21.773], [2.842, 2.076, 23.548], [8.33, 5.043, 17.71], [9.469, 5.586, 22.058], [1.492, 0.24, 18.959], [0.399, 2.083, 23.599], [0.108, 5.571, 15.9], [8.202, -0.214, 18.003], [4.959, 6.393, 13.779], [6.632, 6.026, 15.565], [6.694, 9.543, 16.74], [8.056, 3.758, 19.525], [7.089, 7.551, 17.66], [8.331, 7.285, 19.364], [5.332, 7.332, 21.764], [4.213, 5.582, 22.069], [2.808, 7.321, 21.583], [8.089, 2.089, 23.527], [3.174, 4.054, 19.249], [7.88, 8.776, 15.372], [4.068, 5.681, 19.998], [1.55, 7.331, 23.168], [1.549, 3.83, 23.175], [8.058, 3.835, 21.57], [9.921, 7.259, 17.938], [0.074, 4.922, 17.752], [8.058, 0.34, 21.57], [6.799, 0.336, 23.152], [4.768, 2.47, 14.972], [0.419, 9.044, 18.449], [8.089, 9.086, 23.52], [3.483, 0.386, 19.266], [1.813, 0.506, 15.184], [7.321, 0.459, 19.52], [2.806, 3.823, 21.591], [0.4, 9.083, 23.596], [4.215, 9.082, 22.061], [6.69, 2.433, 18.834], [1.551, 0.331, 23.17], [4.461, 6.905, 17.661], [0.086, 7.336, 21.774], [5.307, 2.122, 17.037], [5.651, 9.085, 23.582], [8.09, 5.589, 23.522], [9.551, 8.905, 19.941], [8.06, 7.333, 21.567], [6.776, 8.784, 19.82], [3.364, 1.486, 17.474], [5.329, 0.335, 21.768], [8.407, 2.263, 15.7], [6.232, 5.37, 17.409], [0.765, 6.717, 14.171], [3.639, 2.157, 13.27], [6.446, 8.021, 13.981], [1.178, 1.617, 17.276], [4.111, 9.065, 19.948], [0.103, 10.028, 16.773], [10.301, 7.35, 10.7], [5.892, 4.333, 14.386], [8.972, 6.531, 13.856], [4.608, 4.032, 17.784], [8.823, 4.771, 12.722], [9.846, 2.998, 16.93], [3.08, 9.072, 14.586], [8.661, 6.821, 16.032], [6.857, 1.01, 16.086], [1.504, 9.28, 11.255], [5.486, 0.236, 18.265], [6.656, 5.823, 19.474], [8.062, 3.404, 14.154], [0.562, 8.864, 14.418]]}, "notes_on_the_results": {"known_limit": "Where our DFT code holds a lanthanide's 4f shell in the core, it uses pslibrary's PAW files with an added f projector. That projector was set by agreement with VASP, so a repeat in VASP isn't wholly independent. "}, "run_times": ["melt and quench of 2 cells with the learned potential PET-MAD, 64 runs (164 atoms): 3,044 to 5,144 s each on 4 vCPUs (AMD EPYC).", "r²SCAN relaxation in our DFT code, 128 runs (164 atoms): 127 to 1,263 s each on 16 vCPUs (AMD EPYC, Intel Xeon).", "HSE06 single point in our DFT code, 4 runs (164 atoms): 567 to 900 s each on 16 vCPUs (AMD EPYC)."]}